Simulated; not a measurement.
{"formula": "Ca3RhGa2", "space_group": "Pnma", "property": "plasma frequency and Fermi velocity", "method": {"name": "r²SCAN", "program": "The DFT code and BoltzTraP2 26.3.1", "known_error": "In our tests on 28 metals, its plasma frequencies missed the measured ones by 13% in the median and were mostly too high, most of all in the magnets Fe and FeSn, at 1.7 and 2.6 times the measured."}, "notes": ["BoltzTraP2 interpolated the bands from 1092 irreducible k-points. The sums over the Fermi surface are at 300 K, without spin–orbit coupling. The plasma frequency is Drude's, unscreened. All electrons are taken to have one mean free path λ, which isn't calculated. Correlations that make electrons heavier are left out."], "values": {"plasma_frequency_eV": 2.92, "rms_fermi_velocity_1e5_m_per_s": 3.72, "resistivity_times_mean_free_path_1e-16_ohm_m2": 24.2, "lowest_plasma_frequency_eV": 1.6, "highest_plasma_frequency_eV": 4.5, "resistivity_times_mean_free_path_along_best_axis_1e-16_ohm_m2": 11.2, "resistivity_times_mean_free_path_along_worst_axis_1e-16_ohm_m2": 58.8}, "structure": {"cell": {"a": 11.921, "b": 4.196, "c": 12.381}, "sites": [["Ca", "4c", 0.059, 0.25, 0.1195], ["Ca", "4c", 0.2144, 0.25, 0.7912], ["Ca", "4c", 0.3861, 0.25, 0.0483], ["Rh", "4c", 0.1227, 0.25, 0.3613], ["Ga", "4c", 0.2951, 0.25, 0.482], ["Ga", "4c", 0.471, 0.25, 0.8096]], "relaxed_in": "r²SCAN", "starting_structure": "a calculated one from the Alexandria database"}, "ground_state": {"method": "r²SCAN", "program": "dft", "energy_above_hull_meV_per_atom": 38, "magnetic_order": "none"}, "notes_on_the_results": {"notes": ["The plasma frequency is 4.50 eV along b, 1.67 along c and 1.60 along a, with a root mean square of 2.92. On their own k-mesh, these sums have 0.61 states per eV and atom at the Fermi level.", "The resistivity times λ is 11.2 × 10⁻¹⁶ Ω m² along b, 56.2 along c and 58.8 along a, with a harmonic mean of 24.2."]}, "run_times": {"this_property": ["r²SCAN single point with band energies, 10 runs (24 atoms, 84 k-points): from 24 s (bands at 32 k-points) to 2.7 min (bands at 546 k-points) on 16 vCPUs, summing to 12 min.", "BoltzTraP2, band interpolation and Boltzmann transport, 5 runs (24 atoms, 14 bands): from 3 s (32 irreducible k-points) to 9 s (1,092 irreducible k-points) on 4 vCPUs (Intel Xeon), summing to 23 s.", "Together these used 3.1 vCPU-hours."]}}